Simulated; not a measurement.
{"formula": "Ni5Ir", "space_group": "Cmmm", "property": "plasma frequency and Fermi velocity", "method": {"name": "r²SCAN", "program": "The DFT code and BoltzTraP2 26.3.1", "known_error": "In our tests on 28 metals, its plasma frequencies missed the measured ones by 13% in the median and were mostly too high, most of all in the magnets Fe and FeSn, at 1.7 and 2.6 times the measured."}, "notes": ["BoltzTraP2 interpolated the bands from 8658 irreducible k-points. The sums over the Fermi surface are at 300 K, without spin–orbit coupling. The plasma frequency is Drude's, unscreened. All electrons are taken to have one mean free path λ, which isn't calculated. Correlations that make electrons heavier are left out.", "These are the figures of the magnetic order that is given, and can change much with that order.", "The remaining notes are on the crystal's structure and ground state.", "The magnetic orders were compared without spin–orbit coupling, which is strong on Ir, and can change which is lowest.", "r²SCAN can give a metal moments that are too large, or that the real one lacks, and can choose the wrong order."], "structure": {"cell": {"a": 3.575, "b": 10.652, "c": 3.554}, "sites": [["Ni", "2a", 0, 0, 0], ["Ni", "4i", 0, 0.3295, 0], ["Ni", "4j", 0, 0.1679, 0.5], ["Ir", "2c", 0.5, 0, 0.5]], "relaxed_in": "r²SCAN", "starting_structure": "a calculated one from the Alexandria database"}, "values": {"plasma_frequency_eV": 5.45, "rms_fermi_velocity_1e5_m_per_s": 3.31, "resistivity_times_mean_free_path_1e-16_ohm_m2": 6.97, "lowest_plasma_frequency_eV": 4.99, "highest_plasma_frequency_eV": 5.88, "resistivity_times_mean_free_path_along_best_axis_1e-16_ohm_m2": 6.21, "resistivity_times_mean_free_path_along_worst_axis_1e-16_ohm_m2": 9.05, "spin_polarisation_of_current_percent": 25}, "ground_state": {"method": "r²SCAN", "program": "dft", "energy_above_hull_meV_per_atom": 23, "magnetic_order": "ferromagnetic"}, "notes_on_the_results": {"notes": ["The plasma frequency is 5.88 eV along a, 5.46 along c and 4.99 along b, with a root mean square of 5.45.", "The resistivity times λ is 6.21 × 10⁻¹⁶ Ω m² along a, 6.30 along c and 9.05 along b, with a harmonic mean of 6.97.", "The mean plasma frequency is 4.31 eV for the majority spin and 3.35 eV for the minority spin, which add in squares. In these sums the two spins have 0.16 and 1.01 states per eV and atom, with root-mean-square velocities of 6.99 and 2.19 × 10⁵ m/s. With one relaxation time, the current's spin polarisation is 25%, in favour of the majority spin.", "The remaining notes are on the crystal's structure and ground state.", "Another structure of this formula, one from Alexandria in space group C2/m, lies 9 meV per atom below the crystal."]}, "run_times": {"this_property": ["r²SCAN single point with band energies, 29 runs (6 atoms, 1,344 k-points, spin-polarised): from 14 s (bands at 320 k-points) to 59 s (bands at 578 k-points) on 16 vCPUs, summing to 11 min.", "BoltzTraP2, band interpolation and Boltzmann transport, 3 runs (6 atoms): from 27 s (15 bands, 1,156 irreducible k-points) to 34 s (16 bands, 478 irreducible k-points) on 4 vCPUs (AMD EPYC), summing to 90 s.", "BoltzTraP2, band interpolation and Boltzmann transport, 2 runs (6 atoms, 16 bands): 64 s (3,284 irreducible k-points) and 4.5 min (8,658 irreducible k-points) on 32 vCPUs (AMD EPYC).", "Together these used 6.0 vCPU-hours."]}}